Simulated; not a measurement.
{"series": "Core levels of the products of the adsorption of the methylsilanes on bare Pd(111)", "what_changes": "the number of methyl groups", "about": "These values are gathered from the members' own records, and the series may have further members that aren't given here. A pair of members is compared in the methods that have both. The methods disagree on it if two put it in opposite orders, each by more than any stated margin, and it's otherwise too close to tell if one is within that margin. Signs are counted likewise. A percentage is null where the mean size is within the margin. Agreement between methods doesn't show that they're right.", "quantities": [{"quantity": "Si 2p3/2 binding energy from the Fermi level, in eV", "methods_and_checks": ["Plane-wave PAW DFT in VASP 6.6.1, as the difference of total energies with and without a core hole, corrected on a surface for the hole's periodic images. Each functional takes the same structure, which r²SCAN+rVV10 in our DFT code relaxed, mostly from a learned potential's proposal. Each element's binding energies are tied to one measured line, so the functionals' agreement on their size shows little, and it's their changes between members that test them. The runs have a frozen core, and on our test molecules r²SCAN's 2p shifts of Al, Si, P and S were on average 6 to 7% larger than all-electron PySCF's, by up to 0.6 eV, and some metals' were off by as large a share or more. A small shift whose initial- and final-state parts nearly cancel can be off by a larger one. A member with unlike atoms of an element gives the sort that its note names. Unless the quantity names an element, that atom can be of another element from one member to the next, as the one that binds comes first. Outside metals each face has its own zero, its vacuum level, so a change of binding energy between faces includes that of their potentials, and spectra wouldn't show it as it stands. Members can differ in their site and coverage, and their own records have the known errors."], "members": [{"member": "SiH4", "note": "2p3/2 of Si in SiH, bonded to H, and to 3 Pd of the surface; its sort is unchecked against measurements", "r²SCAN": 99.45, "RPBE": 99.51, "PBEsol": 99.6}, {"member": "SiHMe3", "note": "2p3/2 of Si in C3H9Si, bonded to 3 C, and to Pd of the surface; its sort is unchecked against measurements", "r²SCAN": 99.14, "RPBE": 99.2, "PBEsol": 99.18}], "agreement": {"margin": 0.1, "all methods": {"on_each_member's_sign": {"agree": 2, "disagree": 0}, "on_each_pair's_order": {"agree": 1, "disagree": 0}}, "RPBE against r²SCAN": {"on_each_member's_sign": {"agree": 2, "disagree": 0}, "on_each_pair's_order": {"agree": 1, "disagree": 0}, "mean_difference": 0.06, "mean_absolute_difference_as_percent_of_the_mean_size": 0.1, "mean_absolute_difference_in_changes_between_members_as_percent_of_their_mean_size": 0.0}, "PBEsol against r²SCAN": {"on_each_member's_sign": {"agree": 2, "disagree": 0}, "on_each_pair's_order": {"agree": 1, "disagree": 0}, "mean_difference": 0.095, "mean_absolute_difference_as_percent_of_the_mean_size": 0.1, "mean_absolute_difference_in_changes_between_members_as_percent_of_their_mean_size": 35.5}}}, {"quantity": "shift of the named atom's line from the free molecule's, in eV", "methods_and_checks": ["Plane-wave PAW DFT in VASP 6.6.1, as the difference of total energies with and without a core hole, corrected on a surface for the hole's periodic images. Each functional takes the same structure, which r²SCAN+rVV10 in our DFT code relaxed, mostly from a learned potential's proposal. Each element's binding energies are tied to one measured line, so the functionals' agreement on their size shows little, and it's their changes between members that test them. The runs have a frozen core, and on our test molecules r²SCAN's 2p shifts of Al, Si, P and S were on average 6 to 7% larger than all-electron PySCF's, by up to 0.6 eV, and some metals' were off by as large a share or more. A small shift whose initial- and final-state parts nearly cancel can be off by a larger one. A member with unlike atoms of an element gives the sort that its note names. Unless the quantity names an element, that atom can be of another element from one member to the next, as the one that binds comes first. Outside metals each face has its own zero, its vacuum level, so a change of binding energy between faces includes that of their potentials, and spectra wouldn't show it as it stands. Members can differ in their site and coverage, and their own records have the known errors."], "members": [{"member": "SiH4", "note": "2p3/2 of Si in SiH, bonded to H, and to 3 Pd of the surface; counted from free SiH4's Si bonded to 4 H; its sort is unchecked against measurements", "r²SCAN": -2.37, "RPBE": -2.51, "PBEsol": -2.11}, {"member": "SiHMe3", "note": "2p3/2 of Si in C3H9Si, bonded to 3 C, and to Pd of the surface; counted from free SiHMe3's Si bonded to H and 3 C; its sort is unchecked against measurements", "r²SCAN": -1.55, "RPBE": -1.65, "PBEsol": -1.41}], "agreement": {"margin": 0.1, "all methods": {"on_each_member's_sign": {"agree": 2, "disagree": 0}, "on_each_pair's_order": {"agree": 1, "disagree": 0}}, "RPBE against r²SCAN": {"on_each_member's_sign": {"agree": 2, "disagree": 0}, "on_each_pair's_order": {"agree": 1, "disagree": 0}, "mean_difference": -0.12, "mean_absolute_difference_as_percent_of_the_mean_size": 6.1, "mean_absolute_difference_in_changes_between_members_as_percent_of_their_mean_size": 4.9}, "PBEsol against r²SCAN": {"on_each_member's_sign": {"agree": 2, "disagree": 0}, "on_each_pair's_order": {"agree": 1, "disagree": 0}, "mean_difference": 0.2, "mean_absolute_difference_as_percent_of_the_mean_size": 10.2, "mean_absolute_difference_in_changes_between_members_as_percent_of_their_mean_size": 14.6}}}, {"quantity": "shift from the substrate's own line, of a surface atom that the species has changed, in eV", "methods_and_checks": ["Plane-wave PAW DFT in VASP 6.6.1, as the difference of total energies with and without a core hole, corrected on a surface for the hole's periodic images. Each functional takes the same structure, which r²SCAN+rVV10 in our DFT code relaxed, mostly from a learned potential's proposal. Each element's binding energies are tied to one measured line, so the functionals' agreement on their size shows little, and it's their changes between members that test them. The runs have a frozen core, and on our test molecules r²SCAN's 2p shifts of Al, Si, P and S were on average 6 to 7% larger than all-electron PySCF's, by up to 0.6 eV, and some metals' were off by as large a share or more. A small shift whose initial- and final-state parts nearly cancel can be off by a larger one. A member with unlike atoms of an element gives the sort that its note names. Unless the quantity names an element, that atom can be of another element from one member to the next, as the one that binds comes first. Outside metals each face has its own zero, its vacuum level, so a change of binding energy between faces includes that of their potentials, and spectra wouldn't show it as it stands. Members can differ in their site and coverage, and their own records have the known errors."], "members": [{"member": "SiH4", "note": "3d5/2 of surface Pd bonded to 9 Pd, and to Si of the species; its sort is unchecked against measurements", "r²SCAN": 0.85, "RPBE": 0.75, "PBEsol": 0.69}, {"member": "SiHMe3", "note": "3d5/2 of surface Pd bonded to 9 Pd, and to Si of the species; its sort is unchecked against measurements", "r²SCAN": 0.85, "RPBE": 0.75, "PBEsol": 0.68}], "agreement": {"margin": 0.1, "all methods": {"on_each_member's_sign": {"agree": 2, "disagree": 0}, "on_each_pair's_order": {"agree": 0, "disagree": 0, "too_close_to_tell": 1}}, "RPBE against r²SCAN": {"on_each_member's_sign": {"agree": 2, "disagree": 0}, "on_each_pair's_order": {"agree": 0, "disagree": 0, "too_close_to_tell": 1}, "mean_difference": -0.1, "mean_absolute_difference_as_percent_of_the_mean_size": 11.8, "mean_absolute_difference_in_changes_between_members_as_percent_of_their_mean_size": null}, "PBEsol against r²SCAN": {"on_each_member's_sign": {"agree": 2, "disagree": 0}, "on_each_pair's_order": {"agree": 0, "disagree": 0, "too_close_to_tell": 1}, "mean_difference": -0.165, "mean_absolute_difference_as_percent_of_the_mean_size": 19.4, "mean_absolute_difference_in_changes_between_members_as_percent_of_their_mean_size": null}}}]}